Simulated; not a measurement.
{"material": "amorphous Ta₆₀Ba₄₀ oxide", "nominal_atomic_percent": {"Ba": 13.79, "O": 65.52, "Ta": 20.69}, "how_its_cells_were_made": "The learned potential PET-MAD-S 1.6 cooled 6 melts of about 97 atoms (starting temperature 4300 to 4500 K) at 94 to 99 K/ps, with its pressure corrected to DFT's, to 45% of their starting temperature, and then to 300 K in a few ps. VASP, in r²SCAN+rVV10 without spin, then relaxed each glass's atoms and volume at 0 K. Springs kept the hot anions from pairing. So fast a quench leaves more disorder than a real glass has, and the composition may really crystallise or unmix.", "cell": "Number 4 of 6. One cell's values scatter about the glass's.", "atoms_in_the_cell": {"Ba": 14, "O": 64, "Ta": 20}, "structure": {"method": "A learned potential's quench, last relaxed in r²SCAN+rVV10 by our DFT code.", "cubic_cell_side_angstrom": 11.718, "positions_angstrom": {"Ba": [[1.28, 5.05, 5.1], [1.75, 1.59, 1.56], [10.42, 2.84, 10.42], [5.5, 7.12, 5.64], [3.87, 11.28, 5.5], [8.24, 5.51, 2.56], [10.48, 9.93, 1.41], [5.96, 2.01, 3.01], [6.56, 4.8, 9.65], [7.07, 8.33, 0.09], [8.27, 10.62, 5.28], [1.38, 10.83, 9.08], [9.25, 3.53, 5.86], [2.54, 8.13, 2.03]], "O": [[5.43, 0.79, 11.24], [1.7, 9.63, 6.07], [2.74, 5.5, 0.63], [6.01, 11.32, 3.87], [5.31, 9.71, 10.29], [10.42, 4.78, 0.73], [7.99, 1.2, 6.54], [8.03, 6.23, 5.12], [10.47, 5.7, 4.19], [3.64, 3.07, 2.43], [0.68, 9.49, 3.25], [0.7, 1.7, 9.21], [5.55, 4.69, 7.05], [2.81, 6.54, 9.78], [10.82, 1.75, 1.28], [10.51, 5.75, 6.92], [10.85, 9.34, 8.24], [1.07, 4.42, 2.62], [8.18, 5.86, 11.39], [11.08, 10.62, 10.69], [10.81, 1.96, 4.21], [5.92, 2.24, 8.44], [9.77, 8.07, 10.18], [6.17, 9.74, 6.51], [0.66, 7.15, 8.29], [3.56, 5.94, 3.46], [8.49, 10.62, 11.26], [4.47, 11.1, 8.1], [6.18, 10.89, 1.12], [2.99, 6.75, 6.33], [1.66, 0.72, 6.82], [5.16, 6.92, 10.9], [4.26, 9.1, 3.98], [7.93, 1.79, 10.5], [4.78, 8.99, 1.28], [9.13, 7.73, 7.21], [8.0, 1.24, 1.38], [1.71, 0.87, 4.09], [11.16, 11.15, 5.5], [4.17, 3.9, 10.34], [5.76, 4.84, 1.88], [10.4, 5.7, 9.68], [8.44, 2.98, 3.34], [3.04, 9.21, 11.2], [3.3, 0.11, 10.5], [0.22, 2.77, 6.44], [5.23, 2.12, 5.54], [3.5, 1.95, 8.37], [5.38, 7.99, 8.44], [7.9, 9.46, 8.87], [0.32, 7.59, 5.69], [2.9, 3.44, 6.45], [9.42, 7.65, 1.17], [3.37, 11.3, 1.62], [1.14, 3.81, 11.37], [9.36, 0.17, 8.75], [6.62, 11.68, 9.14], [2.9, 8.79, 8.4], [0.27, 6.85, 0.53], [7.03, 8.6, 3.2], [1.73, 4.18, 8.76], [8.65, 3.13, 8.38], [10.0, 8.69, 4.66], [9.43, 11.55, 3.12]], "Ta": [[4.73, 0.76, 9.33], [9.61, 1.61, 2.67], [4.05, 8.05, 9.97], [9.74, 6.85, 5.45], [2.61, 4.78, 10.33], [7.36, 0.38, 11.6], [0.07, 9.39, 4.95], [1.59, 2.48, 7.82], [1.88, 7.95, 7.07], [6.14, 9.77, 8.35], [9.91, 6.53, 11.47], [4.32, 10.69, 0.18], [3.95, 4.84, 2.05], [7.89, 1.44, 8.35], [9.72, 10.15, 9.52], [0.57, 5.05, 1.01], [5.64, 9.74, 2.91], [0.42, 1.07, 5.32], [4.69, 3.08, 6.97], [10.49, 7.15, 8.4]]}}, "density": {"method": "The volume that VASP's r²SCAN+rVV10 gave after the learned potential's quench.", "known_error": "It was 4% from the measured density (root mean square) in 45 oxide glasses and dense films.", "g_per_cm3": 6.78}, "thermal_conductivity": {"method": "Calculated by the harmonic theory of Allen and Feldman, in r²SCAN+rVV10 without spin, by our plane-wave PAW DFT code. That relaxed the cell's atoms again at its volume, to 0.003 eV/Å, and found its force constants by perturbation theory, at 500 eV and Γ. They were interpolated to 4×4×4 wavevectors, with the long-ranged forces of the Born charges. A mode's diffusivity sums its couplings to the others by the heat flux, and we gave that sum's delta function a Gaussian's standard deviation of 0.93 meV, which is four spacings of the lower half of the modes. The modes have Bose–Einstein statistics, and the structure is frozen at every temperature. Anharmonicity, the long free paths of sound waves, any electrons' heat and a film's interfaces are left out.", "known_error": "It usually reads low, and it failed its check on films. For about 55 bulk oxide glasses at room temperature, it gave a median 0.8 of the measured value, and 0.65 to 1.1 for eight in ten. About a quarter of those were measured as diffusivities, which we multiplied by our own heat capacities. For 19 oxide and nitride films the median was 0.8 too, but that range was 0.5 to 1.6, and it predicted the changes between one laboratory's films no better than assuming none. In–Zn and In–Ga–Zn oxides read 0.45 to 0.75, and no oxide of Hf or Zr could be checked. Other temperatures are nearly unchecked, and the cold values can be much lower still, as Si₃N₄'s was at 100 K.", "at_300_k_w_per_m_k": 0.453, "along_x_y_and_z_at_300_k_w_per_m_k": [0.509, 0.404, 0.447], "by_temperature_w_per_m_k": {"100 K": 0.288, "150 K": 0.35, "200 K": 0.395, "250 K": 0.428, "300 K": 0.453, "400 K": 0.485, "500 K": 0.504, "600 K": 0.515}}, "dielectric_response": {"method": "Perturbation theory in r²SCAN+rVV10 by our DFT code, on a shifted 2×2×2 mesh, with the ions' part from the harmonic modes at Γ. One soft mode can dominate that part in a cell.", "known_error": "These weren't themselves checked against measurements. In 356 oxide cells both constants were a median 2% above those of a method in VASP, whose static constant erred by about 25% against measured oxides. That one was 1.6 to 1.8 times too high for five of nine films with much La or Zr, and only 0.4 to 0.6 of the four highest measured constants, those of Nb₂O₅, SrTa₂O₆, LaLuO₃ and a bismuth borate.", "electronic_dielectric_constant": 3.56, "static_dielectric_constant": 13.9, "mean_born_charges_e": {"Ba": 2.83, "O": -2.16, "Ta": 4.93}}, "run_times": ["r²SCAN+rVV10 relaxation, perturbation theory with a field and Allen–Feldman sums in our DFT code (98 atoms): 652 s on 16 vCPUs (AMD EPYC)."]}